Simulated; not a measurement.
{"formula": "LuScO2", "space_group": "R-3m", "property": "electron–phonon coupling and superconductivity", "method": {"name": "An attempt at harmonic phonons and their coupling to the electrons by linear response in r²SCAN, without spin–orbit coupling, and then at the isotropic Eliashberg equations, with an assumed μ* of 0.13, the conventional value (arXiv:cond-mat/9604124), which we take at the phonons' root mean square energy", "program": "dft"}, "notes": ["The DFT code relaxed the crystal again in r²SCAN, where its volume is the same. Linear response gave its harmonic phonons and their coupling to the electrons, on a mesh that stands for a supercell 12 Å wide. The electrons' smearing of 0.4 eV, with which the phonons were calculated, can hide a weak charge-density wave. For the sums over the Fermi surface, the phonons and their coupling were interpolated onto a much denser mesh."], "caution": "Some of these results are doubtful; see the notes after them.", "structure": {"cell": {"a": 3.466, "c": 18.294}, "sites": [["Lu", "3a", 0, 0, 0], ["Sc", "3b", 0, 0, 0.5], ["O", "6c", 0, 0, 0.3894]], "relaxed_in": "r²SCAN", "starting_structure": "a calculated one from the Alexandria database"}, "values": {"electron_phonon_coupling_lambda": null, "superconducting_temperature_K": null}, "ground_state": {"method": "r²SCAN", "program": "dft", "energy_above_hull_meV_per_atom": 79, "magnetic_order": "none"}, "notes_on_the_results": {"notes": ["No value is given. It is a semimetal or a poor metal, with a plasma energy of 1.5 eV in r²SCAN, whose few carriers depend too much on the functional and the mesh.", "The run's numbers follow all the same. They may be far off.", "Coupling: λ = 0.12, with 0.17 states per eV per atom at r²SCAN's Fermi level. The density of states is averaged over much less than 0.1 eV, and a mean over that range differs from it. The phonons that couple have a logarithmic mean of 17.9 meV and a root mean square of 26.7 meV, so λ⟨ω²⟩ = 84 meV². That product goes inversely as the mass of the atoms that move, so it weighs light atoms most, and compares the strength of scattering only between crystals of like masses. The highest phonon is 82.0 meV.", "Phonons under 19.4 meV give half of λ. By wavevector, the 19% of the zone that couples most strongly gives half. The three lowest of the 12 branches give 50%. By the atoms that move, Lu gives 0.04, Sc gives 0.06 and O gives 0.02.", "Transition: the isotropic Eliashberg equations give none down to 0.1 K with an assumed repulsion of μ* = 0.13, or even 0.10.", "The coupling makes the electrons 1 + λ = 1.12 times as heavy, and with that their heat capacity over the temperature is γ = 1.75 mJ/(mol K²) per formula unit. The bands alone give a plasma energy of E = 1.5 eV and a Fermi speed of v = 0.28 × 10⁶ m/s, in the mean over directions. With no isotropic transition, no gap, penetration depth or coherence length is given.", "With an eighth of the points on the mesh for the Fermi surface, λ comes out 4% higher. The full mesh's density of states is within 3% of the converged one. The phonons' own mesh wasn't refined. The phonons were calculated directly at none of the wavevectors that would double the primitive cell, so an instability there could be missed.", "The remaining notes are on the crystal's structure and ground state.", "The ground state's bands, in r²SCAN, touch or overlap only slightly, and that functional can close a real gap."], "on_the_method": {"known_error": "In our tests on 39 superconductors it gave 0.3 to 5.5 times the measured transition temperature, and typically 1.3 times, on 20 its λ was typically 1.5 times the value inferred from experiment, and a few metals that hardly superconduct, or don't, got transitions of up to 12 K. Those runs had passed the checks that this one failed."}}, "run_times": {"this_property": ["r²SCAN single point (4 atoms, 196 k-points): 6 s on 4 vCPUs (Intel Xeon Platinum 8488C).", "r²SCAN relaxation, 3 runs (4 atoms): from 7 s (578 k-points, 4 steps) to 14 s (4,000 k-points, 3 steps) on 4 vCPUs (Intel Xeon 6975P-C), summing to 29 s.", "r²SCAN DFPT electron–phonon coupling with its ground state, Boltzmann resistivity and Eliashberg equations (4 atoms, 675 k-points, 25-point q-mesh, 12,800-point fine k- and q-mesh): 12 min on 16 vCPUs (AMD EPYC).", "Together these used 3.1 vCPU-hours."]}}